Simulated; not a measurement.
{"formula": "Ti3V3Ir2", "space_group": "Pmm2", "property": "Mössbauer parameters", "of": {"nucleus": "193Ir"}, "method": {"name": "r²SCAN", "program": "dft", "known_error": "These runs use the DFT code's usual PAW data, as the ground state did."}, "notes": ["The hyperfine field rests on the calculated magnetic order, leaves out its orbital and dipolar parts, which can be as large, and isn't given as a value. It has hardly been tested at this nucleus, and may be several times off.", "Spin–orbit coupling is left out, which can move the gradients at and beside Ir. In our tests it moved some heavy elements' by next to nothing, and Bi's in Bi₂Se₃ by over half.", "The gradients are those of the magnetic state, whose order, uneven filling of the orbitals or slight distortion can give a site a gradient or an asymmetry that the structure's symmetry forbids."], "caution": "The crystal's structure or ground state is in some doubt; see the notes after the results.", "structure": {"cell": {"a": 4.822, "b": 4.934, "c": 4.868}, "sites": [["Ti", "1a", 0, 0, 0], ["Ti", "2h", 0.5, 0.2514, 0.2517], ["V", "1a", 0, 0, 0.5053], ["V", "2f", 0.2493, 0.5, 0.7531], ["Ir", "1b", 0, 0.5, 0.2552], ["Ir", "1c", 0.5, 0, 0.7485]], "relaxed_in": "r²SCAN", "starting_structure": "a calculated one from the Open Quantum Materials Database"}, "values": {"sites": {"Ir1": {"isomer_shift_mm_per_s": 2.22, "quadrupole_splitting_mm_per_s": -0.88, "Vzz_1e21_V_per_m2": -5.54, "asymmetry": 0.46, "Vzz_axis": "along c", "contact_hyperfine_field_T": null}, "Ir2": {"isomer_shift_mm_per_s": 2.23, "quadrupole_splitting_mm_per_s": -0.92, "Vzz_1e21_V_per_m2": -5.56, "asymmetry": 0.67, "Vzz_axis": "along a", "contact_hyperfine_field_T": null}}, "mean_isomer_shift_mm_per_s": 2.23}, "ground_state": {"method": "r²SCAN", "program": "dft", "energy_above_hull_meV_per_atom": 61, "magnetic_order": "antiferromagnetic", "kind_of_order_is_decided_in_this_method": false}, "notes_on_the_results": {"notes": ["The parameters are for atoms at rest. Velocities are for the γ ray of 73 keV. The splitting has the sign of eQVzz, for the ground level's tabulated quadrupole moment Q of +751 mb (Stone, IAEA, INDC(NDS)-0833, 2021). A site's number counts its element's sites in the structure's order.", "At Ir1 the calculation gives a contact hyperfine field of size 0.8 T.", "At Ir2 the calculation gives a contact hyperfine field of size 8.3 T.", "By Löwdin's projections in the DFT code, Ir1's d orbitals hold 7.92 electrons, and dxy + dx²−y² − (dxz + dyz)/2 − dz² is +0.02, with z along the axis of Vzz; Ir2's d orbitals hold 7.92 electrons, and dxy + dx²−y² − (dxz + dyz)/2 − dz² is 0.00, with z along the axis of Vzz. These counts move charge from anions to cations, so they compare only between sites with like neighbours, and to about 0.03 electron. A positive imbalance makes Vzz more positive, but uneven p orbitals, which aren't counted, often outweigh it.", "The isomer shift is against Ir metal, from the density at the nucleus by a straight line that is fitted to the measured shifts of 7 sites. So few sites make the known error itself unsure, and five of them are complex ions, which we calculated in salts of our own choice.", "The remaining notes are on the crystal's structure and ground state.", "The magnetic order is undecided, since the lowest states are too close to rank with confidence. DFT often gives a metal weak moments that the real one lacks, so this one's may not be real."]}, "run_times": {"this_property": ["r²SCAN single point with electric field gradients (16 atoms, 800 k-points, spin-polarised): 2.8 min on 16 vCPUs (Intel Xeon).", "r²SCAN single point with electric field gradients on a coarser k-mesh as a check (16 atoms, 392 k-points, spin-polarised): 3.0 min on 16 vCPUs (Intel Xeon).", "r²SCAN single point (16 atoms, 392 k-points, spin-polarised): 2.8 min on 16 vCPUs (AMD EPYC).", "Together these used 2.3 vCPU-hours."]}}